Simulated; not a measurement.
{"step": "NiCl* → Ni* + Cl*", "face": "Ni(111)", "about": "Part of a network of reactions for the thermal atomic layer deposition of Ni on itself. The slab was cut from the crystal at rev-vdW-DF2's lattice (a = 3.497 Å), and is 6.1 Å thick, with its lowest 50% of atoms held. It's a magnet in rev-vdW-DF2, with up to 0.7 μB on an atom, and the learned potentials that proposed its structures take no spin. In rev-vdW-DF2's tests of this slab with Cl, CO and an adatom, a finer k-mesh than the energies' moved an energy of adsorption by up to 0.01 eV (0.8%), a wider cell (where the site was the same) by 0.007 eV (0.4%), and more held layers by 0.01 eV (0.6%), where the percentages are of those energies' mean size. r²SCAN+rVV10 makes the clean slab a stronger magnet than rev-vdW-DF2 does (0.81 μB an atom against 0.65), and can stand apart on it: counted from CH₄ and H₂, it puts a C atom 0.48 eV higher, against at most 0.13 on the pure metals without spin.", "method": "Plane-wave PAW DFT in our DFT code. rev-vdW-DF2 made the structures and vibrations, from starts that learned potentials proposed, and r²SCAN+rVV10, optB88-vdW and RPBE are single points on those structures. optB88-vdW is close kin to rev-vdW-DF2, so their agreement shows little, and RPBE has no dispersion, so it binds large fragments too weakly. A star marks what is adsorbed. Each fragment is alone in its cell on a clean face, where a film that grows is crowded and rough. Energies are electronic, with no zero-point energy unless they say so. The slab is Ni64, with its lowest 32 atoms held, in a cell of 0.85 nm² by 22.5 Å, with a dipole correction. Its k-mesh is 2×2 shifted for structures and 3×3 shifted for energies, which are extrapolated from a Gaussian smearing of 0.2 eV. Each energy had a search for lower electronic states. rev-vdW-DF2's also tested for a magnet, and the other methods have spin only where it found one. Wavenumbers are with the slab held still, so by the reduced mass the stretch of a bond to one of its atoms is too low, by up to about half where that atom is much the lighter. Reactants and products are each at their lowest found, and apart, from runs that aren't among those timed here. Atoms count as bonded within 1.22 times the sum of their covalent radii plus 0.1 Å, and hollows of different stacking aren't told apart.", "search": "The learned potential PET-MAD began 18 scans and 40 guesses with the bonds half made, and refined the lowest, which it also tried at 24 other places. Another learned potential climbed from 32 copies of the lowest tops. DFT tried 2 of the lowest paths, and a lower one may exist. Moves between sites and conformers are taken to be faster than the step. One calculator jumped between all these structures, which is the likely cause of any warning on its trajectory's energy.", "known_errors": ["Against 15 barriers of small molecules on Ru, Rh, Ir and NiAl, derived from measurements (three are those of functionals that match molecular beams, one of them RPBE), the mean absolute error was 0.41 eV (46% of the mean size) in rev-vdW-DF2, 0.50 (55%) in r²SCAN+rVV10, 0.35 (39%) in optB88-vdW and 0.16 (18%) in RPBE. On average rev-vdW-DF2 put the 7 from the gas 0.56 eV (77%) too low, the 5 splittings on the surface 0.29 eV (31%) too low and the 3 recombinations 0.28 eV (22%) too high. In rev-vdW-DF2, 29 differences between them of over 0.2 eV (0.87 on average) were 58% off, and 86% had the right sign. So rev-vdW-DF2 missed our pass mark (0.2 eV and 25%, with differences under 50% off and 85% right in sign). RPBE met it. Trends between faces are barely tested. No measured case had a halogen, a precursor or a large ligand, or was on Mo or a silicide.", "In all 26 whole reactions that were checked against tabulated enthalpies (of metal halides, carbonyls and RuO₄), all four methods put the way from the gaseous precursor to the film too far uphill, by a mean 1.6 to 1.9 eV a molecule (47% to 57% of the mean size). Their spread doesn't show this error, and how it's shared among the steps is unknown.", "A random 162 steps were searched again on PET-MAD alone, about three times as hard and from another seed. In rev-vdW-DF2 its top was over 0.1 eV lower (about 14% of a typical barrier) in 24, and that much higher in 11. Only 10 of the lower ones were converged saddles that lead to the products, and those were at most 0.5 eV lower.", "As a test of the program alone, VASP made r²SCAN+rVV10 single points on the same structures for 1099 steps of smaller fragments without spin. Its barriers differed from our DFT code's by a mean 0.004 eV (0.6% of their mean size), and by at most 0.03."], "outcome": "The top is a saddle that was converged on DFT's forces, with a negative curvature along its mode. DFT relaxations from its two sides gave the structures before and after it. Those could stop at 0.05 eV/Å, so either may be a shelf and no true minimum.", "top_above_the_reactants_eV": {"rev-vdW-DF2": 0.23, "r²SCAN+rVV10": 0.14, "optB88-vdW": 0.28, "RPBE": 0.37, "range": "0.23 eV, 90% of their mean size (0.14 eV without RPBE)"}, "reaction_energy_eV": {"rev-vdW-DF2": 0.01, "r²SCAN+rVV10": -0.02, "optB88-vdW": 0.05, "RPBE": 0.12, "range": "0.14 eV, of values near zero (0.07 eV without RPBE)", "signs": "too near zero to tell"}, "rates": {"about": "By transition-state theory, at kT/h over the highest in free energy of the top and the two sides, with no tunnelling, diffusion or count of equivalent paths. Where two fragments meet, a constant is per site, and is to be multiplied by both coverages. The adsorbate's atoms vibrate harmonically on a rigid slab, with imaginary modes and those under 50 cm⁻¹ raised to that, which understates the entropy of what is loosely bound.", "°C": [200, 300, 400], "forward": {"rev-vdW-DF2_zero_point_change_to_the_top_eV": -0.01, "rev-vdW-DF2_prefactor_over_the_top_at_300_°C_per_s": "2.3e+12", "log10_rate_constant_per_s": {"rev-vdW-DF2": [9.9, 10.4, 10.7], "r²SCAN+rVV10": [10.9, 11.2, 11.4], "optB88-vdW": [9.5, 10.0, 10.4], "RPBE": [8.5, 9.2, 9.6], "range": [2.4, 2.0, 1.8], "range_without_RPBE": [1.4, 1.2, 1.0]}}, "backward": {"rev-vdW-DF2_zero_point_change_to_the_top_eV": -0.01, "rev-vdW-DF2_prefactor_over_the_top_at_300_°C_per_s": "5.6e+12", "log10_rate_constant_per_s": {"rev-vdW-DF2": [10.4, 10.9, 11.2], "r²SCAN+rVV10": [11.1, 11.4, 11.6], "optB88-vdW": [10.4, 10.8, 11.1], "RPBE": [10.1, 10.6, 10.9], "range": [1.0, 0.8, 0.7], "range_without_RPBE": [0.7, 0.6, 0.5]}}}, "in_rev-vdW-DF2": {"apart": {"NiCl*": "Ni to 3 Ni; Cl to 1 Ni", "Ni*": "Ni to 3 Ni", "Cl*": "Cl to 3 Ni"}, "along_the_path": {"before": {"eV_against_the_top_on_the_structures_mesh": -0.21, "parting_Ni1–Cl2_Å": 2.17, "bonded": "Ni to 3 Ni; Cl to 1 Ni"}, "top": {"eV_against_the_top_on_the_structures_mesh": 0.0, "parting_Ni1–Cl2_Å": 2.77, "bonded": "Ni to 3 Ni; Cl to 3 Ni"}, "after": {"eV_against_the_top_on_the_structures_mesh": -0.18, "parting_Ni1–Cl2_Å": 3.83, "bonded": "Ni to 3 Ni; Cl to 3 Ni"}}, "at_the_top": {"bonds_to_the_slab_Å": {"Ni1–Ni(s)": [2.25, 2.27, 2.46], "Cl2–Ni(s)": [2.31, 2.32, 2.36]}, "bader_charge_e": -0.32, "bader_charges_e": {"Ni1": 0.16, "Cl2": -0.48}, "work_function_eV": {"clean": 5.33, "with_it": 4.87}, "d_band_centre_of_the_bonded_atoms_when_clean_eV": -1.46, "moment_of_the_cell_μB": {"clean": 41.45, "with_it": 42.2}, "largest_move_of_a_slab_atom_Å": 0.1, "wavenumbers_cm-1": "37i 69 110 127 201 216", "structure_Å": "Ni1 0.00 0.00 1.76; Cl2 -2.76 0.19 1.87; Ni(s) 0.97 1.00 -0.02; Ni(s) -0.32 -1.27 -0.06; Ni(s) -1.50 0.97 0.07; Ni(s) -2.81 -1.25 0.06; Ni(s) -4.06 0.96 0.06"}}, "run_times": ["a search for a fragment's poses with the learned potential PET-MAD (66 atoms): 106 s on 16 vCPUs (AMD EPYC).", "a search for a step's saddles with the learned potential PET-MAD (66 atoms): 359 s on 16 vCPUs (Intel Xeon).", "rev-vdW-DF2 search for a saddle and its ends in our DFT code, with the learned potential PET-MAD choosing the steps (66 atoms): 1,619 s on 16 vCPUs (Intel Xeon).", "rev-vdW-DF2 relaxation of a slab in our DFT code (64 atoms): 78 s on 16 vCPUs (AMD EPYC).", "rev-vdW-DF2 single point on a slab in our DFT code, with a search for lower electronic states, 3 runs (64 to 66 atoms): 145 to 370 s each on 16 vCPUs (AMD EPYC, Intel Xeon).", "r²SCAN+rVV10 single point on a slab in our DFT code, with a search for lower electronic states, 2 runs (64 to 66 atoms): 471 to 550 s each on 16 vCPUs (AMD EPYC, Intel Xeon).", "optB88-vdW single point on a slab in our DFT code, with a search for lower electronic states, 2 runs (64 to 66 atoms): 158 to 235 s each on 16 vCPUs (AMD EPYC, Intel Xeon).", "RPBE single point on a slab in our DFT code, with a search for lower electronic states, 2 runs (64 to 66 atoms): 146 to 316 s each on 16 vCPUs (AMD EPYC, Intel Xeon).", "searches for saddles and their ends with a learned potential, and not DFT (66 atoms): 10 s on one shared H100.", "rev-vdW-DF2 force constants of an adsorbate by finite differences in our DFT code (66 atoms): 206 s on 16 vCPUs (AMD EPYC)."]}